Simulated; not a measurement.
{"formula": "Zr2CuAl3", "space_group": "P6/mmm", "property": "orbital make-up of the electronic states", "method": {"name": "r²SCAN, with Löwdin's projections of the states", "program": "our DFT code", "known_error": "In our tests on 61 crystals, our DFT code and VASP agreed within 0.05 eV on a centre and 1 point on a share nine times in ten, but another choice of orbitals often changes a share by 10 to 60% of itself, and typically moves a centre by 0.1 eV, or by 0.3 for an early metal's d and 0.7 for a metal's p."}, "notes": ["Our DFT code projects the states on free atoms' orbitals, made orthogonal by Löwdin's method, and our own script averages over energy, so counts and shares are approximate.", "A shell's centre is the mean energy of the middle 80% of its filled states, over all its element's atoms, and its marks are the means around their 10% and 90% points. Its count includes its share of the bonds, so a formally empty shell has one too.", "Energies are from the Fermi level, and states are counted down to −12 eV, or −17 for Zr 4d and Al 3p. A shell may have gaps between its marks, so its centre is a mean and needn't be a level. Weight in a distant band can pull a mark far out, and the centre too.", "Densities of states are of both spins, and are converged to about 5%, except beside narrow peaks and in dips. Those at the Fermi level are averaged over about 0.1 eV, so beside a steep edge they take in its tail.", "The rest of the states lies in shells that aren't named, such as most elements' outer s, or in no orbital, as between the atoms. Most metals' empty p shells aren't projected on, so their neighbours' counts and shares take in part of that weight."], "values": {"filled_shells": {"Zr 4d": {"electrons_per_atom": 3.2, "centre_eV": -2.02, "lower_mark_eV": -5.3, "upper_mark_eV": -0.3}, "Cu 3d": {"electrons_per_atom": 9.7, "centre_eV": -3.33, "lower_mark_eV": -4.0, "upper_mark_eV": -2.3}, "Al 3p": {"electrons_per_atom": 2.3, "centre_eV": -3.01, "lower_mark_eV": -6.5, "upper_mark_eV": -1.0}}, "states_at_the_fermi_level_per_eV_per_atom": 0.41, "mean_states_per_eV_per_atom_in_ranges_from_the_fermi_level": {"−1.5 to 0 eV": 0.57, "−0.3 to 0 eV": 0.48, "0 to 0.3 eV": 0.35, "0 to 1.5 eV": 0.46}, "shares_at_the_fermi_level_percent": {"Zr 4d": 68, "Al 3p": 17, "Cu 3d": 6, "the rest": 9}, "states_at_the_fermi_level_per_eV_per_atom_of_its_element": {"Zr 4d": 0.84, "Cu 3d": 0.14, "Al 3p": 0.14}}, "structure": {"cell": {"a": 8.651, "c": 3.224}, "sites": [["Zr", "1a", 0, 0, 0], ["Zr", "3f", 0.5, 0, 0], ["Cu", "2d", "1/3", "2/3", 0.5], ["Al", "6m", 0.1715, 0.343, 0.5]], "relaxed_in": "r²SCAN", "starting_structure": "a calculated one from the Alexandria database"}, "ground_state": {"method": "r²SCAN", "program": "our DFT code", "energy_above_hull_meV_per_atom": 67, "magnetic_order": "none"}, "notes_on_the_results": {"notes": ["Within 1.5 eV of the Fermi level the density of states, per eV and atom and averaged over about 0.1 eV, is highest (0.72) at −1.35 eV. Within 1.5 eV of the Fermi level it is lowest (0.33) at +0.35 eV.", "The remaining notes are on the crystal's structure and ground state.", "The crystal lies 67 meV per atom above another structure of this formula, one built by analogy with a form of Hf₂CuAl₃, in space group R-3m."]}, "run_times": {"this_property": ["Our DFT code, r²SCAN single point with density of states (12 atoms, 275 k-points, 1,620-point k-mesh for the density of states): 21 s on 16 vCPUs (Intel Xeon)."]}}